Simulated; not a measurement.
{"formula": "ZnPo", "space_group": "F-43m", "property": "second-order optical susceptibility", "method": {"name": "r²SCAN perturbation theory to third order, for the electrons at low frequency with the ions held, on the structure from r²SCAN+rVV10", "program": "The DFT code, with our own scripts for the figures over directions", "known_error": "The error of these figures isn't known, since our tests against measurement counted no such run."}, "notes": ["The response has local fields but no excitons, and keeps r²SCAN's own gap, which is about 0.2 eV on its k-mesh, though a mesh can miss the band edges.", "A direction in square brackets is a lattice vector's.", "The remaining notes are on the crystal's structure and ground state.", "Nearly all the compounds of Po from which the hull is built are copies of like elements' compounds, so a missing competing phase is likelier than usual.", "Without spin–orbit coupling, the gap in r²SCAN+rVV10 of a compound of Pb, Bi or Po can be far wider than the real one, as it is in PbTe and Bi₂Te₃.", "With spin–orbit coupling a gap in r²SCAN+rVV10 is usually too narrow, so it needn't be nearer the real one than the gap without."], "caution": "Some of these results are doubtful; see the notes after them.", "structure": {"cell": {"a": 6.288}, "sites": [["Zn", "4a", 0, 0, 0], ["Po", "4c", 0.25, 0.25, 0.25]], "relaxed_in": "r²SCAN+rVV10", "starting_structure": "a measured one from the Crystallography Open Database"}, "values": {"powder_d_pm_per_V": null, "largest_d_with_pump_and_harmonic_polarised_alike_pm_per_V": null}, "ground_state": {"method": "r²SCAN+rVV10", "program": "dft", "energy_above_hull_meV_per_atom": 0, "magnetic_order": "none"}, "notes_on_the_results": {"notes": ["This run failed a check, so its figures are only in these notes, as calculated, and aren't given as values. In r²SCAN+rVV10 the gap is only 0.17 eV, under our limit of 0.3 eV, below which a response of third order may be far off. In r²SCAN+rVV10 the least direct gap is only 0.17 eV, under our limit of 0.7 eV, below which a response of third order depends strongly on the gap, and may not be converged.", "d = χ⁽²⁾/2 in pm/V, with x, y and z along a, b and c: d₁₄ = +431, and symmetry gives the rest.", "Kurtz and Perry's root mean square over orientations, as for a powder, is 364 pm/V. With the pump and its harmonic polarised alike, d reaches 497 pm/V, along [111].", "The electrons' refractive index at low frequency is 3.530. Miller's ratio, the powder's d over the cube of the mean susceptibility of 11.5, is 0.242 pm/V. The run bounds its own numerical error at 1.77 pm/V in an entry of d.", "Spin–orbit coupling, which this response leaves out, closes the crystal's calculated gap, and if it closes the real one these values don't hold."]}, "run_times": {"this_property": ["r²SCAN DFPT Raman tensors and χ⁽²⁾ with their ground state (2 atoms, 5×5×5 k-mesh, 8×8×8 non-uniform k-mesh for the field's response in a reduced basis): 78 s on 16 vCPUs (AMD EPYC)."]}}